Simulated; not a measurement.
{"property": "energy of a planar fault", "host": "Ir", "host_structure": "fcc", "fault": "intrinsic stacking fault on (1 1 1)", "condition": "−2% of biaxial strain", "series": ["The intrinsic stacking fault on (1 1 1) in fcc Ir, by biaxial strain"], "definition": "The energy is the excess over the perfect crystal, for each unit of the fault's area. The strain lies in the fault's plane, and the crystal is free along the normal.", "method": "r²SCAN, with plane waves and PAW, in a periodic cell of 11 atoms with no vacuum, and one fault in its 25 Å. The stacking defines the structure, so none was searched for. The atoms and the cell relaxed along the normal, keeping the threefold symmetry. The plane waves faded out smoothly about a cutoff of 570 eV, with Gaussian smearing of 0.2 eV, and energies are taken to zero width. It was relaxed on 23×23×3 k-points, and its energy is on 42×42×5. The DFT code's search for lower electronic states ran on each final structure, and included magnetic ones. PBEsol, RPBE and LDA repeated it as single points on r²SCAN's structures, at 330, 330 and 330 eV. The structures were scaled by 0.996 for PBEsol, 1.011 for RPBE and 0.991 for LDA, which brings the pure host to that functional's own volume. There is no spin–orbit coupling, and no vibration or temperature. Neighbours are listed out to 3.32 Å, or to 1.22 times the nearest one's distance if that is more.", "known_errors": "Against measured intrinsic faults in eight fcc metals, three of them from compilations, the median error was 7% (11 mJ/m²) in r²SCAN, 9% in PBEsol and 21% in RPBE. Other stackings weren't checked, nor any hcp metal but Co. Cells half as long again moved 14 faults' energies by 1.2 mJ/m² (0.5%) on average, and at most by 9 (2.5%). A metal's expansion is an estimate, corrected by the finer mesh's stress and a guessed stiffness, and can differ by 0.05 Å from its relaxed structure's. The effect of strain or of carriers hasn't been checked against measurements.", "fault_energy_mJ_per_m2": {"r2SCAN": 449, "PBEsol": 401, "RPBE": 369, "LDA": 412}, "agreement": "The methods agree on the sign. They span 80, or 20% of their mean size.", "at_the_fault_r2SCAN": {"energy_for_each_cell_of_the_plane_meV": 172.2, "area_of_that_cell_ang2": 6.15, "on_the_coarser_mesh_mJ_per_m2": 458, "expansion_along_the_normal_ang": 0.03, "layers_by_cubic_or_hexagonal_stacking": "ccccchhcccc", "nearest_inequivalent_atoms": [{"element": "Ir", "height_ang": -3.39, "stacking": "cubic", "neighbours_ang": "6 Ir at 2.665, 3 Ir at 2.713, 3 Ir at 2.723", "bader_charge_e": 0.02}, {"element": "Ir", "height_ang": -1.14, "stacking": "hexagonal", "neighbours_ang": "6 Ir at 2.665, 3 Ir at 2.723, 3 Ir at 2.752", "bader_charge_e": -0.02}]}, "perfect_crystal_r2SCAN": {"space_group": "Fm-3m (225)", "unstrained_cell_to_which_the_indices_refer": {"a_ang": 3.845, "b_ang": 3.845, "c_ang": 3.845, "alpha": 90.0, "beta": 90.0, "gamma": 90.0}, "bulk_modulus_at_fixed_shape_and_sites_GPa": 377, "stress_xx_yy_zz_GPa_tension_positive": [-19.1, -19.1, 0.0], "atoms": [{"element": "Ir", "neighbours_ang": "6 Ir at 2.665, 6 Ir at 2.720", "bader_charge_e": 0.0}]}, "structure_r2SCAN": {"space_group": "P-3m1 (164)", "cell_ang": [[2.665, 0.0, 0.0], [1.332, 2.308, 0.0], [0.0, 0.0, 24.711]], "atoms_ang": ["Ir 0.000 0.000 -0.015", "Ir 2.665 1.538 2.229", "Ir 1.332 0.769 4.472", "Ir 0.000 0.000 6.718", "Ir 2.665 1.538 8.953", "Ir 1.332 0.769 11.199", "Ir 2.665 1.538 13.482", "Ir 1.332 0.769 15.728", "Ir 0.000 0.000 17.963", "Ir 2.665 1.538 20.209", "Ir 1.332 0.769 22.452"]}, "run_times": ["r²SCAN relaxation of the perfect crystal, in the DFT code (1 atoms): 14 s on 8 vCPUs (AMD EPYC).", "r²SCAN relaxation of a fault, with single points of it and of the perfect crystal, in the DFT code (11 atoms): 517 s on 16 vCPUs (AMD EPYC).", "PBEsol search for the perfect crystal's volume, in the DFT code (1 atoms): 5 s on 8 vCPUs (AMD EPYC).", "PBEsol single points on r²SCAN's structures, in the DFT code (11 atoms): 118 s on 16 vCPUs (AMD EPYC).", "RPBE search for the perfect crystal's volume, in the DFT code (1 atoms): 4 s on 8 vCPUs (AMD EPYC).", "RPBE single points on r²SCAN's structures, in the DFT code (11 atoms): 113 s on 16 vCPUs (AMD EPYC).", "LDA search for the perfect crystal's volume, in the DFT code (1 atoms): 4 s on 8 vCPUs (AMD EPYC).", "LDA single points on r²SCAN's structures, in the DFT code (11 atoms): 103 s on 16 vCPUs (AMD EPYC)."]}